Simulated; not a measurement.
{"formula": "PdC10N2H8Br2Cl2", "space_group": "P-1", "property": "relaxed structure and formation energy", "method": {"name": "r²SCAN+rVV10", "program": "dft", "known_error": "On molecular and organic crystals with hydrogen in our tests, none with a Hubbard U, it put 14 formation energies 0.1 eV per atom below their measured enthalpies, and made volumes 5% too small, on average. Its competing phases and elements may have used any of our builds. Put on one zero, their energies agreed within 0.13 meV per atom in nine of ten, but about one magnetic run in fifty ended in another state."}, "notes": ["A learned potential took the relaxation's first steps, and DFT finished it. No distortion of lower symmetry was looked for, except any that an order of spins or orbitals brings, so the crystal may be unstable against one.", "The hull is built from a list of measured and predicted phases of these elements, in the same method. Most of those were relaxed by a learned potential and then loosely by DFT, which in a few left the potential's cell as it was.", "In our tests the cohesive energies of 22 transition metals missed by 0.4 eV per atom on average, and a compound carries its elements' errors in proportion.", "The formation energy leaves out zero-point energy, which matters with so much hydrogen.", "The cohesive energy is relative to free atoms, and not to free molecules.", "An organic compound can lie far above the hull and still keep, since its bonds change only over high barriers.", "A label such as H1 counts that element's sites, in the structure's order.", "Our list of phases has no other structure of this formula, so none was compared.", "In a crystal of molecules, the gap in r²SCAN+rVV10 was typically 35 to 45% narrower than by G₀W₀ in our tests."], "values": {"formation_energy_eV_per_atom": -0.095, "energy_above_hull_meV_per_atom": 292, "cohesive_energy_eV_per_atom": 4.71, "band_gap_eV": 2.79, "gap_is_direct": true, "least_direct_gap_eV": 2.79, "density_g_per_cm3": 2.41, "volume_Å3_per_atom": 13.59, "magnetic_order": "none", "dimensions_of_bonding": 0, "is_polar": false, "nearest_neighbours_Å": {"H–C": 1.08, "N–C": 1.34, "C–C": 1.38, "C–Br": 1.88, "N–Pd": 2.02, "Pd–Cl": 2.31}, "neighbours": {"N": "2 C at 1.34 Å (119° apart) and 1 Pd at 2.02 Å", "H1, H2, H3 and H4": "1 C at 1.08 Å", "Pd": "2 N at 2.02 Å (180° apart) and 2 Cl at 2.31 Å [PdN₂Cl₂ square]", "C1 and C5": "1 H at 1.08 Å, 1 N at 1.34 Å and 1 C at 1.38 Å (N–C–C 122°)", "C2 and C3": "1 H at 1.08 Å and 2 C at 1.38 to 1.39 Å (C–C–C 118°)", "C4": "2 C at 1.39 Å (120° apart) and 1 Br at 1.88 Å", "Br": "1 C at 1.88 Å", "Cl": "1 Pd at 2.31 Å"}, "lowest_mixture_of_other_formulas": [{"formula": "NH4Cl", "space_group": "P-43m", "share_of_atoms": 0.48, "formation_energy_eV_per_atom": -0.706, "structure_is_from": "the Materials Project"}, {"formula": "C", "share_of_atoms": 0.4}, {"formula": "PdBr2", "space_group": "P2_1/c", "share_of_atoms": 0.12, "formation_energy_eV_per_atom": -0.4, "structure_is_by_analogy": true}], "energy_above_that_mixture_meV_per_atom": 292}, "measured": ["Measured at 150 K: a = 5.465 Å, b = 6.960 Å, c = 9.592 Å, α = 75.12°, β = 84.48° and γ = 84.63° (Zordan and Brammer, Crystal Growth & Design, 2006; COD 4508643). The relaxed volume is 3.0% smaller. In the measured cell, the relaxed fractional coordinates put every atom but H within 0.05 Å of its measured place, and every H within 0.16 Å. A measured place of H is often rough, above all where it was found with X-rays, which hardly see H and put it too near the atom that it is bonded to.", "Measured: volume 14.00 Å³/atom (150 K, diffraction)."], "structure": {"cell": {"a": 5.351, "b": 7, "c": 9.444, "alpha": 74.94, "beta": 86.04, "gamma": 84.49}, "sites": [["N", "2i", 0.264, 0.9043, 0.8654], ["H", "2i", 0.0772, 0.6556, 0.872], ["H", "2i", 0.2085, 0.9549, 0.3303], ["H", "2i", 0.3665, 0.5435, 0.6892], ["H", "2i", 0.4784, 0.1414, 0.8481], ["Pd", "1a", 0, 0, 0], ["C", "2i", 0.2356, 0.7388, 0.8232], ["C", "2i", 0.3636, 0.0455, 0.2889], ["C", "2i", 0.3993, 0.6759, 0.7216], ["C", "2i", 0.4004, 0.2115, 0.3365], ["C", "2i", 0.4622, 0.0087, 0.8119], ["Br", "2i", 0.1852, 0.2803, 0.4852], ["Cl", "2i", 0.0497, 0.6956, 0.1693]], "relaxed_in": "r²SCAN+rVV10", "before_relaxation": {"source": "a measured one from the Crystallography Open Database", "space_group": "P-1", "cell": {"a": 5.465, "b": 6.96, "c": 9.592, "alpha": 75.12, "beta": 84.48, "gamma": 84.63}, "sites": [["N", "2i", 0.2603, 0.9048, 0.8622], ["H", "2i", 0.0951, 0.6651, 0.8583], ["H", "2i", 0.2309, 0.9677, 0.3246], ["H", "2i", 0.3763, 0.5597, 0.6882], ["H", "2i", 0.4778, 0.126, 0.8401], ["Pd", "1a", 0, 0, 0], ["C", "2i", 0.2327, 0.7407, 0.8187], ["C", "2i", 0.3707, 0.0426, 0.2899], ["C", "2i", 0.3976, 0.6768, 0.7178], ["C", "2i", 0.4052, 0.2083, 0.3377], ["C", "2i", 0.4578, 0.0103, 0.8082], ["Br", "2i", 0.1875, 0.2806, 0.4848], ["Cl", "2i", 0.0551, 0.6976, 0.1661]]}}, "notes_on_the_results": {"notes": ["The strongest bonds, judged by their lengths, form separate PdC₁₀N₂H₈Br₂Cl₂ groups, and the shortest contact between those is H–Cl at 2.74 Å. Between atoms other than H it is Br–Cl at 3.45 Å.", "The formation energy is relative to N₂ molecules, H₂ molecules, fcc Pd (ferromagnetic in r²SCAN+rVV10, unlike the real metal; the moments lower that metal by about 10 meV per Pd atom), graphite, solid Br₂ and Cl₂ molecules.", "No moments survive from a start with parallel spins.", "The band gap is direct, at the zone-boundary point k = (0, 0.5, 0). The conduction bands are as low at the zone-boundary point k = (0.5, 0.5, 0), to within 0.01 eV. Here k is in the reciprocal axes of the conventional cell."]}, "run_times": {"relaxation_and_ground_state": ["The learned potential PET-MAD, first guess at the structure, which DFT may not use (25 atoms): 19 s on 4 vCPUs (AMD EPYC).", "r²SCAN+rVV10 single point (25 atoms, 24 k-points, spin-polarised): 10 s on 16 vCPUs (AMD EPYC).", "r²SCAN+rVV10 relaxation, 2 runs (25 atoms): 17 s (24 k-points, 11 steps) and 19 s (140 k-points, 2 steps) on 16 vCPUs (AMD EPYC).", "r²SCAN+rVV10 single point with band energies, 2 runs (25 atoms, 32 k-points): 11 s (bands at 62 k-points) and 18 s (bands at 132 k-points) on 16 vCPUs (AMD EPYC).", "Together these used 21 vCPU-minutes."]}}